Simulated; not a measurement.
{"formula": "YVPt2Sn2", "space_group": "Pmn2_1", "property": "electric field gradients and quadrupole couplings", "method": {"name": "r²SCAN", "program": "dft", "known_error": "In our tests on 74 crystals, 83 quadrupole couplings of various elements lay typically 10% from the measured ones, and within 25% four times in five, though small ones can be far off."}, "notes": ["The gradients are for atoms at rest. Vzz is the tensor's principal value of largest size. A coupling is the size of eQVzz/h, for the isotope's tabulated quadrupole moment Q (Stone, IAEA, INDC(NDS)-0833, 2021). A site's number counts its element's sites in the structure's order.", "Spin–orbit coupling is left out, which can move the gradients at and beside Pt and Sn. In our tests it moved some heavy elements' by next to nothing, and Bi's in Bi₂Se₃ by over half.", "The remaining notes are on the crystal's structure and ground state.", "In an intermetallic compound, boride, carbide or silicide of a transition metal, the gap in r²SCAN can be too wide as well as too narrow."], "caution": "Some of these results are doubtful; see the notes after them.", "structure": {"cell": {"a": 4.481, "b": 8.932, "c": 6.383}, "sites": [["Y", "2a", 0, 0.1227, 0], ["V", "2a", 0, 0.62, 0.0131], ["Pt", "2a", 0, 0.3926, 0.2721], ["Pt", "2a", 0, 0.846, 0.2325], ["Sn", "2a", 0, 0.1343, 0.4928], ["Sn", "2a", 0, 0.6209, 0.5309]], "relaxed_in": "r²SCAN", "starting_structure": "a calculated one from the Open Quantum Materials Database"}, "values": {"sites": {"Y": {"Vzz_1e21_V_per_m2": -2.12, "asymmetry": 0.91}, "V": {"Vzz_1e21_V_per_m2": -1.7, "asymmetry": 0.38, "Vzz_axis": "at 15° to its shortest bond (to Pt)", "isotope": "51V", "quadrupole_coupling_size_MHz": 2.14, "highest_NQR_line_MHz": 0.451}, "Pt1": {"Vzz_1e21_V_per_m2": null}, "Pt2": {"Vzz_1e21_V_per_m2": null}, "Sn1": {"Vzz_1e21_V_per_m2": 4.28, "asymmetry": 0.93}, "Sn2": {"Vzz_1e21_V_per_m2": 2.71, "asymmetry": 0.25}}}, "ground_state": {"method": "r²SCAN", "program": "dft", "energy_above_hull_meV_per_atom": 37, "magnetic_order": "none"}, "notes_on_the_results": {"notes": ["In 10²¹ V/m², Vzz comes out as −3.87 (asymmetry 0.75) at Pt1 and +19.9 (asymmetry 0.22) at Pt2. That isn't given as a value, since it's what is left of large parts that cancel, on which our codes have disagreed.", "By Löwdin's projections, V's d orbitals hold 3.79 electrons, and dxy + dx²−y² − (dxz + dyz)/2 − dz² is −0.13, with z along the axis of Vzz. These counts move charge from anions to cations, so they compare only between sites with like neighbours, and to about 0.03 electron. A positive imbalance makes Vzz more positive, but uneven p orbitals, which aren't counted, often outweigh it.", "Where the asymmetry is near 1, Vzz's sign and axis say little."]}, "run_times": {"this_property": ["r²SCAN single point with electric field gradients (12 atoms, 144 k-points): 39 s on 4 vCPUs (AMD EPYC).", "r²SCAN single point (12 atoms, 144 k-points): 48 s on 4 vCPUs (AMD EPYC).", "Together these used 5.8 vCPU-minutes."]}}